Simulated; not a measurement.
{"formula": "Al2V4O9", "space_group": "C2/c", "property": "surface energy and band edges", "of": {"face": "(0 0 1)", "termination": "V, with 3 O at 0.93 Å beneath it as cut"}, "method": {"name": "r²SCAN+U (U = 1 eV on V) on a slab, with HSE06 for the band edges that are marked so", "program": "dft", "known_error": "Magnets with a gap are untested, and on ten faces of other crystals ionisation energies were on average 0.8 eV too low in r²SCAN and 0.4 eV off in HSE06, and up to 1.7 and 1.1 too low. No slab in those tests had a U."}, "notes": ["The slab was started in the crystal's magnetic order, and no other was tried at the face.", "The moments are sizes, for each element's outermost atoms, however deep those lie. Each is within a sphere whose radius is about 0.4 of its atom's shortest bond, so a change in that bond at the face changes the value by that alone.", "The cut breaks 28.1 V–O (2.05 to 2.11 Å) bonds per nm², for the two new faces together.", "The slab is bare and stoichiometric. A learned potential (PET-OMat) chose its cut and starting positions, from which r²SCAN+U relaxed it, with its middle held. A reconstruction may have been missed.", "The remaining notes are on the crystal's structure and ground state.", "In our tests on oxides, the gap in r²SCAN with a U missed measured ones by 0.5 eV on average, and was about as often too wide as too narrow.", "r²SCAN+U can choose the wrong magnetic order, or give one to a crystal that really has none.", "With a U, an order of the d orbitals can distort a crystal far more than it really does."], "caution": "Some of these results are doubtful; see the notes after them.", "values": {"surface_energy_J_per_m2": 1.55, "ionisation_energy_eV": 4.05, "electron_affinity_eV": 3.16, "ionisation_energy_hse06_eV": 4.65, "electron_affinity_hse06_eV": 2.32, "gap_at_face_eV": 0.89, "tensile_surface_stress_averaged_over_directions_N_per_m": -1.4, "outer_atoms_move_out_from_slab_middle_A": {"V": -0.48}, "moment_within_spheres_of_topmost_atoms_μB": {"V": 1.29}, "their_moment_within_spheres_in_the_crystal_μB": {"V": 1.51}}, "structure": {"cell": {"a": 8.612, "b": 4.951, "c": 13.522, "beta": 90.79}, "sites": [["Al", "8f", 0.001, 0.0047, 0.1504], ["V", "8f", 0.1643, 0.5, 0.0169], ["V", "8f", 0.165, 0.4909, 0.8139], ["O", "4e", 0, 0.2917, 0.25], ["O", "8f", 0.0098, 0.3272, 0.914], ["O", "8f", 0.1467, 0.1419, 0.7525], ["O", "8f", 0.1605, 0.1953, 0.4141], ["O", "8f", 0.1735, 0.1471, 0.0859]], "relaxed_in": "r²SCAN+U (U = 1 eV on V)", "starting_structure": "a calculated one from the Alexandria database", "slab": {"atoms": 120, "thickness_A": 27.0, "surface_cell": {"a": 4.95, "b": 8.61, "gamma": 90.0}}}, "ground_state": {"method": "r²SCAN+U", "program": "dft", "energy_above_hull_meV_per_atom": 30, "magnetic_order": "antiferromagnetic", "kind_of_order_is_decided_in_this_method": false}, "notes_on_the_results": {"notes": ["In HSE06 the crystal and the slab may have their open shells in different states, so its band edges are less sure.", "In the slab's middle, the orbitals that have a U started from the crystal's own filling. Near its faces they went on from a thinner slab's, which had started from that too. The free atoms were slightly shaken. Some or all of the outer V ions ended in another filling than the crystal's. The outer ions' other fillings weren't searched, and one may lie lower.", "The remaining notes are on the crystal's structure and ground state.", "The crystal's relaxation began in space group P-3c1 with 30 atoms in the primitive cell, and didn't keep that symmetry.", "The magnetic order is undecided, since the states that were compared may fill their orbitals differently.", "In rougher runs, whose k-points may differ, another magnetic order lies only 2.2 meV per V above the one that is given, and has a gap in r²SCAN+U that is about 0.5 eV wider.", "Against the structure on which the magnetic orders were first compared, the lowest one's relaxation shifts atoms by up to 0.05 Å."]}, "run_times": {"this_property": ["The learned potential PET-OMat, first guess at the structure, which DFT may not use (60 atoms): 11 s on 4 vCPUs (AMD EPYC).", "The learned potential PET-OMat, screening and relaxations of candidate slabs, 6 runs: from 8 s (at most 96 atoms) to 13 min (at most 200 atoms, 11 faces) on 16 vCPUs (AMD EPYC), summing to 20 min.", "r²SCAN+U relaxation in a fixed cell, 8 runs (spin-polarised): from 3.8 min (60 atoms, 15 k-points, cell with vacuum, 7 steps) to 32 min (180 atoms, 6 k-points, cell with vacuum, 10 steps) on 16 vCPUs (AMD EPYC), summing to 1.9 h.", "r²SCAN+U single point, 11 runs (spin-polarised): from 34 s (60 atoms, 72 k-points) to 23 min (180 atoms, 18 k-points, cell with vacuum) on 16 vCPUs (AMD EPYC), summing to 59 min.", "r²SCAN+U single point with band energies, 4 runs (spin-polarised): from 17 s (60 atoms, 18 k-points, bands at 1 k-point) to 18 min (180 atoms, 18 k-points, bands at 22 k-points, cell with vacuum) on 16 vCPUs (AMD EPYC), summing to 28 min.", "HSE06 single point with band energies (60 atoms, 18 k-points, bands at 1 k-point, spin-polarised): 2.0 min on 32 vCPUs (AMD EPYC).", "HSE06 single point, with its SCF unconverged (60 atoms, 8 k-points, spin-polarised, cell with vacuum): 11 min on 16 vCPUs (AMD EPYC).", "HSE06 single point, with its SCF unconverged (120 atoms, 8 k-points, spin-polarised, cell with vacuum): 42 min on 32 vCPUs (Intel Xeon).", "HSE06 single point (60 atoms, 8 k-points, spin-polarised, cell with vacuum): 6.0 h on 16 vCPUs (AMD EPYC).", "HSE06 single point (120 atoms, 8 k-points, spin-polarised, cell with vacuum): 8.6 h on 32 vCPUs (Intel Xeon).", "Together these used 454 vCPU-hours.", "These runs were for 3 cuts of its faces together."]}}